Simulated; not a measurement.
{"formula": "InAl7N8", "space_group": "Cm", "property": "a dopant's or impurity's charge states, levels and formation energy", "of": {"defect": "Ag on Al's site", "site": ["Al", "2a", 0.0872, 0, 0.6678]}, "series": ["Guests on Al's site in InAl7N8 (Cm)", "Ag on Al's site in different crystals"], "results": {"r²SCAN": {"method": {"name": "r²SCAN supercell at one k-point, searched from several starting structures in PBEsol, corrected for its size, and set against HSE06's band edges, with the energies of the states that are stable or nearly so from a larger supercell of 128 atoms", "program": "VASP 6.6.1 for the supercells and the alignment of the band edges, and our DFT code for the host's permittivities, gap in HSE06 and competing phases, with our own scripts for the search, the relaxations and the size correction", "known_error": "As it's run here, against 33 measured levels of 4d and 5d metals on a site (21 in Si or Ge), this method was 0.18 eV off on average, or 14% of the gap (35% at worst), and mostly too high, where guessing mid-gap is 26% off. Any that it didn't find in the gap (5) count as at its edge. That passed our mark. The tests of the method as it's run here weren't blind: the calculation, and our rules for which values count, were refined after results on those cases had been seen, though nothing was fitted to them. Localised holes have come out as much as 0.8 eV too deep, which for Zn in Ga₂O₃ was 108% of the measured depth. Formation energies were checked only for 8 interstitial 3d metals in Si, and were 0.43 eV (16%) from measured ones on average, and mostly too low.", "formation_energies": "They are VASP's, all lowered by 0.03 eV, which is our DFT code's difference from it on single points at a charge of −2, each with its own elements. That is because VASP's PAW files here are lighter."}, "values": {"host_band_gap_in_HSE06_eV": 4.53, "stable_charges": [0, -1, -2], "further_charges_may_be_stable": true, "transition_levels": [{"charges": "0/-1", "above_valence_band_eV": null, "below_conduction_band_eV": null}, {"charges": "-1/-2", "rests_on": "the carrier's orbital in the distorted cell without it, which avoids self-interaction", "above_valence_band_eV": 2.64, "below_conduction_band_eV": 1.89, "kind": "hole localised at the defect"}], "formation_energy_with_fermi_level_at_valence_band_top_eV": {"0": null, "-1": 6.44, "-2": 9.08}, "formation_energy_with_fermi_level_in_mid_gap_eV": null, "growth_for_these_energies": {"chemical_potentials_from_elements_at_0_K_eV": {"Ag": -0.19, "Al": -3.06}, "in_equilibrium_with": ["the phases into which the crystal would decompose, in its place", "elemental In", "solid AgIn₂ (structure by analogy)", "solid InN from the Materials Project", "solid AlN from the Materials Project"]}, "unpaired_electrons": {"0": 2, "-1": 1, "-2": 0}, "capture_of_a_carrier": {"charge_before": -1, "captures": "electron", "zero_phonon_line_eV": 1.89, "relaxation_energy_eV": 0.61, "mean_phonon_energy_meV": 74, "huang_rhys_factor": 8.2, "classical_barrier_to_nonradiative_capture_eV": 0.68, "emission_peak_if_radiative_eV": 1.29, "emission_width_at_300_K_eV": 0.53}}, "bader_charges": {"method": "Bader's partition of r²SCAN's density in our DFT code, on VASP's structures and spins, in units of e. They are usually much smaller than formal charges.", "by_the_cell's_charge": {"+1": {"guest": 0.73, "atom_that_it_replaces": 2.49, "nearest_neighbours": [{"element": "N", "count": 4, "mean_charge": -1.89, "in_the_perfect_crystal": -2.44}]}, "0": {"guest": 0.65, "atom_that_it_replaces": 2.49, "nearest_neighbours": [{"element": "N", "count": 4, "mean_charge": -2.03, "in_the_perfect_crystal": -2.44}]}, "−2": {"guest": 0.32, "atom_that_it_replaces": 2.49, "nearest_neighbours": [{"element": "N", "count": 4, "mean_charge": -2.28, "in_the_perfect_crystal": -2.44}]}}}, "second_code": {"method": "Our DFT code repeated the stable states in r²SCAN as single points on VASP's structures and spins, with its own PAW files and its own energies of the elements. It then searched each for a lower electronic state, with the spin free and the atoms held. The structures, the band edges, any change in a larger supercell and any hydrogen-like estimate are taken from the first calculation, so those aren't checked. For a localised carrier only the closed shell at its structure was repeated, since its energy is taken from that.", "levels_above_valence_band": {"(−1/−2)": {"VASP_eV": 2.64, "dft_eV": 2.62, "difference_as_percent_of_the_gap": -0.5}}, "search_by_charge": {"+1": "It found no state more than 0.05 eV lower.", "0": "It found no state more than 0.05 eV lower.", "−2": "It found no state more than 0.05 eV lower."}}}, "HSE06": {"method": {"name": "HSE06 supercell at one k-point, with the atoms relaxed from where r²SCAN left them after a search in PBEsol, and corrected for its size, with r²SCAN's changes of energy in a larger supercell of 128 atoms", "program": "Our DFT code, after the semilocal runs in VASP 6.6.1, with our own scripts for the search, the relaxations and the size correction", "known_error": "As it's run here, against 33 measured levels of 4d and 5d metals on a site (21 in Si or Ge), this method was 0.12 eV off on average, or 10% of the gap (32% at worst), and mostly too high, where guessing mid-gap is 26% off. Any that it didn't find in the gap (6) count as at its edge. That passed our mark. The tests of the method as it's run here weren't blind: the calculation, and our rules for which values count, were refined after results on those cases had been seen, though nothing was fitted to them. It usually binds a localised hole less deeply than the study in r²SCAN does."}, "values": {"host_band_gap_eV": 4.54, "stable_charges": null, "transition_levels": [{"charges": "+1/0", "above_valence_band_eV": null, "below_conduction_band_eV": null}, {"charges": "0/-1", "above_valence_band_eV": null, "below_conduction_band_eV": null}, {"charges": "-1/-2", "above_valence_band_eV": 2.26, "below_conduction_band_eV": 2.28}], "capture_of_a_carrier": {"charge_before": -1, "captures": "electron", "zero_phonon_line_eV": 2.28, "relaxation_energy_eV": 0.6, "mean_phonon_energy_meV": 75, "huang_rhys_factor": 8.0, "classical_barrier_to_nonradiative_capture_eV": 1.2, "emission_peak_if_radiative_eV": 1.69, "emission_width_at_300_K_eV": 0.53}}}, "DD-RSH-CAM": {"method": {"name": "DD-RSH-CAM supercell at one k-point, with the atoms relaxed from where r²SCAN left them after a search in PBEsol, and corrected for its size, with r²SCAN's changes of energy in a larger supercell of 128 atoms", "program": "Our DFT code, after the semilocal runs in VASP 6.6.1, with our own scripts for the search, the relaxations and the size correction", "known_error": "As it's run here, against 31 measured levels of 4d and 5d metals on a site (21 in Si or Ge), this method was 0.17 eV off on average, or 13% of the gap (32% at worst), and mostly too high, where guessing mid-gap is 25% off. Any that it didn't find in the gap (6) count as at its edge. That passed our mark. It gave no value for 2 more. The tests of the method as it's run here weren't blind: the calculation, and our rules for which values count, were refined after results on those cases had been seen, though nothing was fitted to them. Localised holes have come out over 1 eV too deep, which for Li in MgO is over 150% of the measured depth."}, "values": {"host_band_gap_eV": 5.22, "stable_charges": null, "transition_levels": [{"charges": "+2/+1", "above_valence_band_eV": null, "below_conduction_band_eV": null}, {"charges": "+1/0", "above_valence_band_eV": null, "below_conduction_band_eV": null}, {"charges": "0/-1", "above_valence_band_eV": null, "below_conduction_band_eV": null}, {"charges": "-1/-2", "above_valence_band_eV": 2.69, "below_conduction_band_eV": 2.53}], "capture_of_a_carrier": {"charge_before": -1, "captures": "electron", "zero_phonon_line_eV": 2.53, "relaxation_energy_eV": 0.59, "mean_phonon_energy_meV": 73, "huang_rhys_factor": 8.0, "classical_barrier_to_nonradiative_capture_eV": 1.6, "emission_peak_if_radiative_eV": 1.94, "emission_width_at_300_K_eV": 0.52}}}}, "agreement": "This defect has no settled list of stable charges in HSE06 or DD-RSH-CAM, so the functionals aren't compared on those, or on whether it has donor or acceptor levels. The one level that can be compared is (−1/−2): r²SCAN, HSE06 and DD-RSH-CAM put it 58%, 50% and 52% of the way up their gaps, and differ by 8% of the gap. Levels that aren't settled in r²SCAN, HSE06 and DD-RSH-CAM are left out of this comparison, and may differ more. These results aren't independent: the hybrids start from r²SCAN's structures and spins, or from each other's, and try no other charge, and r²SCAN takes HSE06's band edges.", "explaining_quantities": {"about": "These are for the first supercell, and the charges that came out stable, except those whose energy is only an estimate. Each functional relaxes from the last one's structure, and stops once it's predicted to gain under 8 meV more (16 in r²SCAN, after its first step), so distances may be a few hundredths of an Å off its own minimum, or still the last one's. One k-point can split bonds that should be equal, by as much as 6% for a soft centre in a narrow gap, and so a splitting of that size doesn't show a real distortion. A guest's move off its site may be false too. Orbitals are Kohn–Sham ones at the supercell's one k-point, which misses the band edges, and count from that functional's own valence-band top with no correction for the cell's charge, so they aren't transition levels. The nearest atoms needn't all be bonded.", "host_band_edges_on_r²SCAN's_structure_with_the_mean_potentials_aligned": {"r²SCAN": {"valence_band_top_eV": 0.0, "conduction_band_bottom_eV": 3.81}, "HSE06": {"valence_band_top_eV": -0.63, "conduction_band_bottom_eV": 3.9}}, "host_static_permittivity_in_r²SCAN_principal_values": [8.3, 8.3, 9.5], "r²SCAN": {"moments_and_shares": "within VASP's atomic spheres", "nearest_atoms_of_the_replaced_atom_Å": {"N": [1.89, 1.92, 1.92, 1.92]}, "by_charge": {"+1": {"is_settled": false, "nearest_atoms_Å": {"N": [2.15, 2.17, 2.17, 2.17]}, "guest_off_its_site_Å": 0.03, "largest_move_of_a_host_atom_Å": 0.26, "the_cell's_moment_μB": 3, "moment_on_the_guest_μB": 0.53, "highest_filled_orbital": {"eV": -0.07, "percent_on_the_guest": 12}, "lowest_empty_orbital": {"eV": 0.59, "percent_on_the_guest": 30}}, "0": {"is_settled": false, "nearest_atoms_Å": {"N": [2.17, 2.18, 2.19, 2.19]}, "guest_off_its_site_Å": 0.01, "largest_move_of_a_host_atom_Å": 0.28, "the_cell's_moment_μB": 2, "moment_on_the_guest_μB": 0.41, "highest_filled_orbital": {"eV": 0.49, "percent_on_the_guest": 32}, "lowest_empty_orbital": {"eV": 0.87, "percent_on_the_guest": 34}}, "-1": {"nearest_atoms_Å": {"N": [2.16, 2.16, 2.25, 2.25]}, "guest_off_its_site_Å": 0.03, "largest_move_of_a_host_atom_Å": 0.31, "percent_of_the_trapped_carrier_on_the_guest": 48}, "-2": {"nearest_atoms_Å": {"N": [2.27, 2.27, 2.28, 2.3]}, "guest_off_its_site_Å": 0.13, "largest_move_of_a_host_atom_Å": 0.44, "the_cell's_moment_μB": 0, "highest_filled_orbital": {"eV": 1.17, "percent_on_the_guest": 41}, "lowest_empty_orbital": {"eV": 4.72, "percent_on_the_guest": 2}}}}, "HSE06": {"moments_and_shares": "Hirshfeld's and Voronoi's, in our DFT code", "nearest_atoms_of_the_replaced_atom_Å": {"N": [1.89, 1.92, 1.92, 1.92]}, "by_charge": {"+1": {"is_settled": false, "nearest_atoms_Å": {"N": [2.15, 2.16, 2.16, 2.16]}, "guest_off_its_site_Å": 0.03, "largest_move_of_a_host_atom_Å": 0.26, "the_cell's_moment_μB": 3, "moment_on_the_guest_μB": 0.57, "highest_filled_orbital": {"eV": -0.15, "percent_on_the_guest": 5}, "lowest_empty_orbital": {"eV": 1.32, "percent_on_the_guest": 20}}, "0": {"is_settled": false, "nearest_atoms_Å": {"N": [2.14, 2.17, 2.18, 2.18]}, "guest_off_its_site_Å": 0.01, "largest_move_of_a_host_atom_Å": 0.26, "the_cell's_moment_μB": 2, "moment_on_the_guest_μB": 0.47, "highest_filled_orbital": {"eV": 0.51, "percent_on_the_guest": 18}, "lowest_empty_orbital": {"eV": 1.59, "percent_on_the_guest": 24}}, "-1": {"is_settled": false, "no_atom_moved_in_this_functional": true, "nearest_atoms_Å": {"N": [2.16, 2.16, 2.25, 2.25]}, "guest_off_its_site_Å": 0.03, "largest_move_of_a_host_atom_Å": 0.31, "the_cell's_moment_μB": 1, "moment_on_the_guest_μB": 0.3, "highest_filled_orbital": {"eV": 0.78, "percent_on_the_guest": 22}, "lowest_empty_orbital": {"eV": 2.04, "percent_on_the_guest": 30}}, "-2": {"is_settled": false, "nearest_atoms_Å": {"N": [2.26, 2.26, 2.27, 2.28]}, "guest_off_its_site_Å": 0.11, "largest_move_of_a_host_atom_Å": 0.42, "the_cell's_moment_μB": 0, "highest_filled_orbital": {"eV": 1.1, "percent_on_the_guest": 27}, "lowest_empty_orbital": {"eV": 5.5, "percent_on_the_guest": 2}}}}, "DD-RSH-CAM": {"moments_and_shares": "Hirshfeld's and Voronoi's, in our DFT code", "nearest_atoms_of_the_replaced_atom_Å": {"N": [1.89, 1.92, 1.92, 1.92]}, "by_charge": {"+2": {"is_settled": false, "nearest_atoms_Å": {"N": [2.29, 2.32, 2.34, 2.85], "Al": [2.62, 2.81], "In": [2.68]}, "guest_off_its_site_Å": 0.74, "largest_move_of_a_host_atom_Å": 2.83, "the_cell's_moment_μB": 0, "highest_filled_orbital": {"eV": 0.69, "percent_on_the_guest": 16}, "lowest_empty_orbital": {"eV": 3.39, "percent_on_the_guest": 4}}, "+1": {"is_settled": false, "nearest_atoms_Å": {"N": [2.19, 2.2, 2.21, 2.21]}, "guest_off_its_site_Å": 0.02, "largest_move_of_a_host_atom_Å": 0.3, "the_cell's_moment_μB": 3, "moment_on_the_guest_μB": 0.44, "highest_filled_orbital": {"eV": -0.21, "percent_on_the_guest": 2}, "lowest_empty_orbital": {"eV": 2.42, "percent_on_the_guest": 16}}, "0": {"is_settled": false, "nearest_atoms_Å": {"N": [2.15, 2.19, 2.21, 2.23]}, "guest_off_its_site_Å": 0.05, "largest_move_of_a_host_atom_Å": 0.29, "the_cell's_moment_μB": 2, "moment_on_the_guest_μB": 0.38, "highest_filled_orbital": {"eV": 0.68, "percent_on_the_guest": 16}, "lowest_empty_orbital": {"eV": 2.63, "percent_on_the_guest": 22}}, "-1": {"is_settled": false, "nearest_atoms_Å": {"N": [2.17, 2.18, 2.25, 2.25]}, "guest_off_its_site_Å": 0.01, "largest_move_of_a_host_atom_Å": 0.33, "the_cell's_moment_μB": 1, "moment_on_the_guest_μB": 0.27, "highest_filled_orbital": {"eV": 0.71, "percent_on_the_guest": 18}, "lowest_empty_orbital": {"eV": 2.95, "percent_on_the_guest": 28}}, "-2": {"is_settled": false, "nearest_atoms_Å": {"N": [2.27, 2.27, 2.29, 2.29]}, "guest_off_its_site_Å": 0.11, "largest_move_of_a_host_atom_Å": 0.43, "the_cell's_moment_μB": 0, "highest_filled_orbital": {"eV": 1.02, "percent_on_the_guest": 22}, "lowest_empty_orbital": {"eV": 6.26, "percent_on_the_guest": 2}}}}}, "structure": {"host": {"relaxed_in": "r²SCAN", "relaxed_by": "our DFT code", "cell": {"a": 10.17, "b": 6.315, "c": 7.464, "beta": 132.77}, "sites": [["In", "2a", 0, 0, 0], ["Al", "2a", 0.0872, 0, 0.6678], ["Al", "2a", 0.5008, 0, 0.0076], ["Al", "2a", 0.5767, 0, 0.6676], ["Al", "4b", 0.2497, 0.2528, 0.5039], ["Al", "4b", 0.3373, 0.2498, 0.1753], ["N", "2a", 0.2086, 0, 0.0022], ["N", "2a", 0.277, 0, 0.6695], ["N", "2a", 0.6919, 0, 0.0059], ["N", "2a", 0.7506, 0, 0.6437], ["N", "4b", 0.0273, 0.2674, 0.1858], ["N", "4b", 0.439, 0.2528, 0.5054]], "starting_structure": "an ordered model of a disordered alloy, made by putting other elements into a structure from the Materials Project or the Crystallography Open Database and relaxing it with the learned potential PET-OMat"}, "defect_in_r²SCAN": {"supercell_vectors_Å": [[-5.07, 6.315, 5.478], [5.07, 6.315, -5.478], [-5.1, 6.315, -5.481]], "the_16_nearest_atoms_from_the_guest_by_charge_Å": {"+1, not settled": [["N", -0.54, 0.0, 2.09], ["N", 2.16, 0.0, 0.06], ["N", -0.79, -1.77, -0.98], ["N", -0.79, 1.77, -0.98], ["Al", 2.52, 1.64, -0.89], ["Al", 2.52, -1.64, -0.89], ["Al", -0.04, -1.6, -2.72], ["Al", -0.04, 1.6, -2.72], ["Al", 2.52, 0.0, 1.96], ["In", -2.63, 0.0, 1.85], ["Al", -0.1, -3.22, 0.05], ["Al", -0.1, 3.22, 0.05], ["Al", -2.68, -1.59, -0.88], ["Al", -2.68, 1.59, -0.88], ["Al", -0.02, 1.63, 2.86], ["Al", -0.02, -1.63, 2.86]], "0, not settled": [["N", -0.49, 0.0, 2.11], ["N", 2.18, 0.0, 0.06], ["N", -0.81, 1.75, -1.04], ["N", -0.8, -1.76, -1.04], ["Al", 2.51, 1.61, -0.9], ["Al", 2.51, -1.62, -0.9], ["In", -2.56, 0.0, 1.8], ["Al", -0.05, 1.6, -2.74], ["Al", 2.52, 0.0, 1.93], ["Al", -0.05, -1.6, -2.74], ["Al", -0.11, 3.18, 0.01], ["Al", -0.11, -3.18, 0.01], ["Al", -2.67, 1.58, -0.93], ["Al", -2.67, -1.58, -0.93], ["Al", -0.02, 1.61, 2.85], ["Al", -0.02, -1.62, 2.85]], "-1": [["N", -0.51, 0.0, 2.1], ["N", 2.16, 0.0, 0.05], ["N", -0.83, 1.8, -1.06], ["N", -0.83, -1.8, -1.06], ["Al", 2.48, 1.61, -0.9], ["Al", 2.48, -1.61, -0.9], ["In", -2.58, 0.0, 1.77], ["Al", 2.51, 0.0, 1.9], ["Al", -0.08, 1.61, -2.73], ["Al", -0.08, -1.61, -2.73], ["Al", -0.14, 3.17, -0.04], ["Al", -0.14, -3.17, -0.04], ["Al", -2.65, 1.59, -0.95], ["Al", -2.65, -1.59, -0.95], ["Al", -0.04, 1.61, 2.82], ["Al", -0.04, -1.61, 2.82]], "-2": [["N", -0.92, -1.84, -0.96], ["N", -0.92, 1.84, -0.96], ["N", 2.28, 0.0, 0.14], ["N", -0.61, 0.0, 2.22], ["Al", 2.44, -1.6, -0.79], ["Al", 2.44, 1.6, -0.79], ["Al", -0.14, -1.61, -2.6], ["Al", -0.14, 1.61, -2.6], ["Al", 2.44, 0.0, 1.99], ["Al", -0.2, -3.16, 0.08], ["Al", -0.2, 3.16, 0.08], ["In", -2.63, 0.0, 1.87], ["Al", -2.72, -1.58, -0.83], ["Al", -2.72, 1.58, -0.83], ["Al", -0.11, -1.58, 2.92], ["Al", -0.11, 1.59, 2.92]]}}}, "notes": {"on all the methods": ["Charges from +2 to −4 were calculated, in a supercell of 64 atoms whose images lie 9.8 Å apart. There, at one mean-value k-point, away from Γ, VASP relaxed 166 defect structures with PBEsol, and then, with r²SCAN, the best at each charge that the defect held. A relaxation stops, often at its first step in the second functional, once it is predicted to gain under 4 meV more in the first or 8 meV in the second (16 after its first step), and that gain is counted. One that runs out of steps may have up to 50 meV left. The size correction (after Kumagai and Oba) uses a static permittivity of 8.3 to 9.5 by axis. Of the structures in PBEsol, 16 began from random distortions on the reported site, at charges of +1, 0, −1 and −2. Where PBEsol left other forms near the best there, the lowest few were relaxed in r²SCAN too. Last, two in PBEsol began from the best structure of a nearby charge. That stage found no clearly lower state that is counted. Afterwards the best structure on the reported site was relaxed again in r²SCAN with another net moment: 0 μB at +2 and 1 μB at +1. Such starting structures were picked by the spins that a hybrid or a second code had found in a first pass, by close d orbitals, or by the next charge's new spin. That gave a lower state, in the first supercell by 0.27 eV at +2 (from 2 to 0 μB). Each of three sites of Al had its own search through the charges. The numbers here are for the site Al1, on which the defect costs least in PBEsol at a charge of −2. Of the five sites that Al has, only three were calculated.", "The levels on the other sites are only for information, and are from r²SCAN's energies in the first supercell, counted from HSE06's valence-band top. On Al5 it costs 0.07 eV more in mid-gap, and has (+1/0) at 0.95 eV; (0/−1) unsettled at 1.54 eV; (−1/−2) at 2.72 eV. On Al4 it costs 0.51 eV more in mid-gap, and has (+2/+1) at 0.15 eV; (+1/0) at 1.02 eV; (0/−1) unsettled at 1.79 eV; (−1/−2) at 2.78 eV.", "Only the nearest neighbours are listed, so longer bonds may be left out.", "An element's sites are numbered in the order in which the structure lists them.", "Every value leaves out spin–orbit coupling, which in r²SCAN hardly changes the host's gap.", "The host was relaxed with its symmetry kept. On a coarser k-mesh that both codes took, VASP's gap with the supercell's PAW files differs from our DFT code's in HSE06 by −0.011 eV (−0.2%), and in DD-RSH-CAM by −0.041 eV (−0.8%). The conduction-band bottom is set by our DFT code's gap, so depths below it from VASP's cells would change by as much against VASP's own.", "DD-RSH-CAM's share of exact exchange comes from the electronic permittivity in r²SCAN, and wasn't made self-consistent. Fitted to the screening in the random-phase approximation on r²SCAN's bands, its inverse range is 1.43 Å⁻¹.", "The search can still miss a lower structure. In 91 settled defects of a random sample, twelve further random starting structures at each charge that they held lowered the least energy at some Fermi level by over 0.1 eV in 11, in r²SCAN's first supercell. The median of those falls was 0.4 eV (17% of the gap), and the largest 1.9 eV. Counting unstable charges too, 27 of 424 states fell by over 0.1 eV. This record's values include no such further random structures.", "To scale any error here, 0.1 eV is 2.2% of this crystal's gap in HSE06. The tests and other runs of ours that the methods' notes cite mostly used earlier builds of the programs."], "on r²SCAN": ["Aligned by the mean electrostatic potential, HSE06's valence-band top lies 0.63 eV below r²SCAN's, and its conduction-band bottom 0.09 eV above r²SCAN's, whose gap is 3.81 eV with the supercell's settings. Unless it is said below, a deep level stays put while those edges move, so its depth changes by that edge's shift.", "With r²SCAN, VASP also relaxed the states that are stable or nearly so in a larger supercell, of 128 atoms whose images lie 12.0 Å apart, and corrected them likewise. That changed their energies by +0.07 eV at +1, +0.09 eV at 0, +0.04 eV at −1, +0.01 eV at −1 with the hole trapped and +0.10 eV at −2. The results include those changes, while the structures and the relaxation that follows a capture are the first cell's. Any other charge takes the change of the nearest one that was repeated without a trapped carrier. Counting from the valence-band top, the first cell alone gave (+1/0) at 0.92 eV; (0/−1) unsettled at 1.55 eV; (−1/−2) at 2.54 eV. Not all of that is settled.", "At the level (−1/−2) the hole is localised on a single Ag (one with 4 N neighbours). Its energy is taken from the orbital that it empties, in the distorted cell with that orbital filled, since r²SCAN would spread it out, and moves with the valence-band top from r²SCAN to HSE06.", "At a charge of −2, it has 4 N at 2.27 to 2.30 Å, where Al had 4 N at 1.89 to 1.92 Å. At a charge of 0, with two unpaired electrons and 83% of the atoms' spin on one Ag and four N, it has 4 N at 2.17 to 2.19 Å, where Al had 4 N at 1.89 to 1.92 Å. At a charge of +1, with three unpaired electrons and 82% of the atoms' spin on one Ag and four N, it has 4 N at 2.16 Å, where Al had 4 N at 1.89 to 1.92 Å. At a charge of −1 the defect has the localised hole. 48% of its orbital is on one Ag, with 34% in all on two N nearby. The Ag's 4 bonds to N, of 2.27 to 2.30 Å, shorten by between 0.02 and 0.14 Å.", "By these energies the crystal can't form from N₂ at 1000 K and 1 bar (−1.03 eV for N), so, of the growths that its competing phases allow, the one that needs the least of that gas is taken, whether or not it is the best. These energies put the crystal 45 meV per atom above its competing phases of other formulas, so it is taken as level with them, which narrows the chemical potentials' range or fixes them.", "At a charge of −1 the defect can capture an electron from the conduction-band bottom, which frees 1.89 eV. The atoms then move, by 1.6 amu^½ Å in mass-weighted distance, and give 0.61 eV to phonons, so the emission peaks at 1.29 eV. Of that relaxation, 0.26 eV is the correction for the cell's size, mostly for the ions' polarisation beyond it. The motion and its forces are only those within the cell. By the forces that set off that motion, the phonons' mean energy is 74 meV, and so the Huang–Rhys factor is 8.2. That makes the band 0.50 eV wide at half its height in the cold, and 0.53 eV at 300 K. The two states' parabolas cross 0.68 eV up, which is the classical barrier to capture without light. Any error in HSE06's gap passes into these energies. Stiff modes rule the phonons' mean energy, so the Huang–Rhys factor is a lower bound. This isn't the light of a transition within Ag's own d or f shells, which wasn't calculated. In our tests of an earlier version of this method in GaN, emission peaks were 0.15 to 0.9 eV too low, or 4 to 26% of its gap.", "Where Ag has a partly filled d or f shell, its levels are less sure, since r²SCAN misplaces such a shell. The spin isn't settled, since in the first supercell, with one unpaired electron the charge of +1 lies only about 0.10 eV higher than with three.", "At a charge of 0 the second hole comes out 1.17 eV less deep than the first, but from plain r²SCAN, which tends to spread such carriers. So that charge may well lie lower, and its energy and levels aren't settled. That charge may be the lowest in mid-gap, so the energy there isn't settled. Whether a charge more positive than 0 is stable isn't known, since that turns on an energy that this method can't give.", "These numbers aren't settled, and are only for information. With the Fermi level at the valence-band top, the formation energy came out at 5.04 eV at a charge of +2, 4.02 eV at +1 and 4.97 eV at 0. Counted from the valence-band top, the runs put the level (+1/0) at 0.95 eV and the level (0/−1) at 1.47 eV. In mid-gap the formation energy came out at 4.18 eV.", "The supercell's shape and volume were held, and the strain around this Ag reaches its images, so the formation energies may be too high or too low.", "HSE06 often makes so wide a gap too narrow, by a few tenths of an eV or, in the widest, by over 2 eV, so levels may lie further from one edge or both than is given, and one just inside the true gap may be missed. The edges' error also passes into the formation energies of charged states, and of those with a shallow or localised carrier.", "The chemical potentials rest on energies at 0 K in r²SCAN, by our DFT code, of the elements, the host and any competing phases, each relaxed within its symmetry and searched for lower magnetic states in small cells. Those phases were picked from lists of known and predicted crystals by earlier calculations and learned potentials' estimates, so one may have been missed. Unmeasured cells that seem to be only the host with a little of the guest weren't counted."], "on HSE06": ["Our DFT code then relaxed the perfect cell and eight of the defect's structures in HSE06, on the same lattice. The perfect cell's atoms moved by up to 0.01 Å, which gained 0.01 eV, and the defect's structures were given the same moves beforehand. The valence-band top and the gap of 4.54 eV are HSE06's by our DFT code for the crystal's own cell, whose atoms were relaxed likewise, but on a k-mesh and with its symmetry kept. That widened the gap by 0.01 eV.", "The study in r²SCAN has these doubts. At a charge of 0 the second hole comes out 1.17 eV less deep than the first, but from plain r²SCAN, which tends to spread such carriers. So that charge may well lie lower, and its energy and levels aren't settled. That charge may be the lowest in mid-gap, so the energy there isn't settled. Whether a charge more positive than 0 is stable isn't known, since that turns on an energy that this method can't give. The hybrid started only from its structures, so a level beside a charge of 0 isn't settled here either.", "At each structure's end our DFT code searched for a lower electronic state, with the net spin free. The atoms were held in that search, so it can miss a state that is lower only once they have moved. For the states that count it found none more than 0.03 eV lower.", "With r²SCAN, VASP also relaxed the states that are stable or nearly so in a larger supercell, of 128 atoms whose images lie 12.0 Å apart, and corrected them likewise. That changed their energies by +0.07 eV at +1, +0.09 eV at 0, +0.01 eV at −1 and +0.10 eV at −2. HSE06 wasn't run in that cell, and its energies at those charges are given the same changes. Any other charge takes the change of the nearest one that was repeated without a trapped carrier. Where its own hole is spread and not trapped, that state takes the change of the one without it.", "As the Fermi level rises through the gap, the defect's charge seems to go from +1 to 0, then −1, then −2. (+1/0) isn't settled, and came out 0.74 eV above the valence-band top and 3.80 eV below the conduction-band bottom. (0/−1) isn't settled, and came out 1.29 eV above the valence-band top and 3.25 eV below the conduction-band bottom. (−1/−2) lies 2.26 eV above the valence-band top and 2.28 eV below the conduction-band bottom.", "Counting from the valence-band top, the study from r²SCAN's energies, in HSE06's gap of 4.53 eV on r²SCAN's structure, has (+1/0) at 0.95 eV; (0/−1) unsettled at 1.47 eV; (−1/−2) at 2.64 eV. That study's energy at a charge of −1 isn't plain r²SCAN's, whose self-interaction tends to spread a carrier. The trapped hole's energy is taken from its orbital, as calculated in the same structure without that carrier. Not all of that study's levels are settled.", "At a charge of −2, it has 4 N at 2.27 Å, where Al had 4 N at 1.89 to 1.92 Å. At a charge of −1, with one unpaired electron and 79% of the atoms' spin on one Ag and two N, it has 4 N at 2.16 to 2.25 Å, where Al had 4 N at 1.89 to 1.92 Å. At a charge of 0, with two unpaired electrons and 80% of the atoms' spin on one Ag and four N, it has 4 N at 2.14 to 2.18 Å, where Al had 4 N at 1.89 to 1.92 Å. At a charge of +1, with three unpaired electrons and 79% of the atoms' spin on one Ag and four N, it has 4 N at 2.16 Å, where Al had 4 N at 1.89 to 1.92 Å.", "At a charge of +2 it can rearrange, but the best such structure that was found misses being stable by 0.37 eV where it comes nearest: it has 3 N at 2.27 to 2.32 Å, 1 Al at 2.60 Å and 1 In at 2.66 Å, where Al had 4 N at 1.89 to 1.92 Å (of which 1 N is now 2.82 Å away), and lies 0.7 Å off the site, and one N atom has moved 2.8 Å off its site, and two N have formed a bond of 1.11 Å.", "The defect's own relaxation in HSE06 gained 0.23 eV at +2, 0.01 eV at +1, 0.01 eV at 0, 0.00 eV at −1 and 0.01 eV at −2. With self-interaction taken out, the study in r²SCAN traps a hole 2.64 eV from the valence-band top, at a charge of −1. Methods can differ by half an eV or more on such a carrier, even on one structure.", "At a charge of −1 the defect can capture an electron from the conduction-band bottom, which frees 2.28 eV. The atoms then move, by 1.5 amu^½ Å in mass-weighted distance, and give 0.60 eV to phonons, so the emission peaks at 1.69 eV. Of that relaxation, 0.25 eV is the correction for the cell's size, mostly for the ions' polarisation beyond it. The motion and its forces are only those within the cell. By the forces that set off that motion, the phonons' mean energy is 75 meV, and so the Huang–Rhys factor is 8.0. That makes the band 0.50 eV wide at half its height in the cold, and 0.53 eV at 300 K. The two states' parabolas cross 1.2 eV up, which is the classical barrier to capture without light. Any error in HSE06's gap passes into these energies. Stiff modes rule the phonons' mean energy, so the Huang–Rhys factor is a lower bound. This isn't the light of a transition within Ag's own d or f shells, which wasn't calculated. This hybrid's light, as it's calculated here, wasn't checked against measurement.", "Where Ag has a partly filled d or f shell, its levels are less sure, since its starting structures and spins come from semilocal functionals, and a hybrid too can misplace such a shell.", "HSE06 often makes so wide a gap too narrow, by a few tenths of an eV or, in the widest, by over 2 eV, so levels may lie further from one edge or both than is given, and one just inside the true gap may be missed.", "The search can miss holes that are trapped on separate anions, and the hybrid was given a further start for them only where its notes say so, on one choice of atoms. So a state with several holes may lie lower than any here, by some tenths of an eV or more, which would move or add levels on the valence band's side."], "on DD-RSH-CAM": ["Our DFT code then relaxed the perfect cell and eight of the defect's structures in DD-RSH-CAM, on the same lattice. The perfect cell's atoms moved by up to 0.01 Å, which gained 0.01 eV, and the defect's structures were given the same moves beforehand. The valence-band top and the gap of 5.22 eV are DD-RSH-CAM's by our DFT code for the crystal's own cell, whose atoms were relaxed likewise, but on a k-mesh and with its symmetry kept. That widened the gap by 0.01 eV. DD-RSH-CAM's share of exact exchange falls from 100% at short range to 22% at long range, which is the inverse of the crystal's electronic permittivity, and is half way between at 0.3 Å.", "The study in r²SCAN has these doubts. At a charge of 0 the second hole comes out 1.17 eV less deep than the first, but from plain r²SCAN, which tends to spread such carriers. So that charge may well lie lower, and its energy and levels aren't settled. That charge may be the lowest in mid-gap, so the energy there isn't settled. Whether a charge more positive than 0 is stable isn't known, since that turns on an energy that this method can't give. The hybrid started only from its structures, so a level beside a charge of 0 isn't settled here either.", "At each structure's end our DFT code searched for a lower electronic state, with the net spin free. The atoms were held in that search, so it can miss a state that is lower only once they have moved. For the states that count it found none more than 0.03 eV lower.", "With r²SCAN, VASP also relaxed the states that are stable or nearly so in a larger supercell, of 128 atoms whose images lie 12.0 Å apart, and corrected them likewise. That changed their energies by +0.07 eV at +1, +0.09 eV at 0, +0.01 eV at −1 and +0.10 eV at −2. DD-RSH-CAM wasn't run in that cell, and its energies at those charges are given the same changes. Any other charge takes the change of the nearest one that was repeated without a trapped carrier. Where its own hole is spread and not trapped, that state takes the change of the one without it.", "As the Fermi level rises through the gap, the defect's charge seems to go from +2 to +1, then 0, then −1, then −2. (+2/+1) isn't settled, and came out 0.17 eV above the valence-band top and 5.04 eV below the conduction-band bottom. (+1/0) isn't settled, and came out 1.38 eV above the valence-band top and 3.83 eV below the conduction-band bottom. (0/−1) isn't settled, and came out 1.77 eV above the valence-band top and 3.45 eV below the conduction-band bottom. (−1/−2) lies 2.69 eV above the valence-band top and 2.53 eV below the conduction-band bottom.", "Counting from the valence-band top, the study from r²SCAN's energies, in HSE06's gap of 4.5 eV, has (+1/0) at 0.95 eV; (0/−1) unsettled at 1.47 eV; (−1/−2) at 2.64 eV. That puts (+1/0) 3.58 eV and (−1/−2) 1.89 eV below HSE06's conduction-band bottom. That study's energy at a charge of −1 isn't plain r²SCAN's, whose self-interaction tends to spread a carrier. The trapped hole's energy is taken from its orbital, as calculated in the same structure without that carrier. Not all of that study's levels are settled.", "At a charge of −2, it has 4 N at 2.28 Å, where Al had 4 N at 1.89 to 1.92 Å. At a charge of −1, with one unpaired electron and 81% of the atoms' spin on two N and one Ag, it has 4 N at 2.17 to 2.25 Å, where Al had 4 N at 1.89 to 1.92 Å. At a charge of 0, with two unpaired electrons and 76% of the atoms' spin on three N and one Ag, it has 4 N at 2.15 to 2.23 Å, where Al had 4 N at 1.89 to 1.92 Å. At a charge of +1, with three unpaired electrons and 81% of the atoms' spin on four N and one Ag, it has 4 N at 2.20 Å, where Al had 4 N at 1.89 to 1.92 Å. At a charge of +2, it has 3 N at 2.29 to 2.34 Å, 1 Al at 2.62 Å and 1 In at 2.68 Å, where Al had 4 N at 1.89 to 1.92 Å (of which 1 N is now 2.85 Å away), and lies 0.7 Å off the site, and one N atom has moved 2.8 Å off its site, and two N have formed a bond of 1.10 Å.", "The defect's own relaxation in DD-RSH-CAM gained 0.45 eV at +2, 0.03 eV at +1, 0.04 eV at 0, 0.01 eV at −1 and 0.01 eV at −2. With self-interaction taken out, the study in r²SCAN traps a hole 2.64 eV from the valence-band top, at a charge of −1. Methods can differ by half an eV or more on such a carrier, even on one structure.", "At a charge of −1 the defect can capture an electron from the conduction-band bottom, which frees 2.53 eV. The atoms then move, by 1.4 amu^½ Å in mass-weighted distance, and give 0.59 eV to phonons, so the emission peaks at 1.94 eV. Of that relaxation, 0.24 eV is the correction for the cell's size, mostly for the ions' polarisation beyond it. The motion and its forces are only those within the cell. By the forces that set off that motion, the phonons' mean energy is 73 meV, and so the Huang–Rhys factor is 8.0. That makes the band 0.49 eV wide at half its height in the cold, and 0.52 eV at 300 K. The two states' parabolas cross 1.6 eV up, which is the classical barrier to capture without light. Any error in DD-RSH-CAM's gap passes into these energies. Stiff modes rule the phonons' mean energy, so the Huang–Rhys factor is a lower bound. This isn't the light of a transition within Ag's own d or f shells, which wasn't calculated. This hybrid's light, as it's calculated here, wasn't checked against measurement.", "Where Ag has a partly filled d or f shell, its levels are less sure, since its starting structures and spins come from semilocal functionals, and a hybrid too can misplace such a shell. That near the valence-band top, and at so high a charge, (+2/+1) may not lie in the gap at all, given the error of the correction for the cell's size.", "The search can miss holes that are trapped on separate anions, and the hybrid was given a further start for them only where its notes say so, on one choice of atoms. So a state with several holes may lie lower than any here, by some tenths of an eV or more, which would move or add levels on the valence band's side."]}, "run_times": ["HSE06 single point, with a search for lower states, in our DFT code, 2 runs (64 atoms): 71 to 89 s each on 8 vCPUs (AMD EPYC).", "HSE06 relaxation, with a search for lower states, in our DFT code, 9 runs (64 atoms): 68 to 1,775 s each on 8 vCPUs (AMD EPYC, Intel Xeon).", "HSE06 band edges of the host in our DFT code (16 atoms): 20 s on 16 vCPUs (AMD EPYC).", "HSE06 relaxation of the host's own cell in our DFT code (16 atoms): 82 s on 8 vCPUs (Intel Xeon).", "HSE06 band edges of the host in our DFT code (16 atoms): 69 s on 8 vCPUs (Intel Xeon).", "DD-RSH-CAM single point, with a search for lower states, in our DFT code, 2 runs (64 atoms): 64 to 201 s each on 8 vCPUs (AMD EPYC).", "DD-RSH-CAM relaxation, with a search for lower states, in our DFT code, 9 runs (64 atoms): 85 to 2,337 s each on 8 vCPUs (AMD EPYC, Intel Xeon).", "DD-RSH-CAM band edges of the host in our DFT code (16 atoms): 29 s on 16 vCPUs (AMD EPYC).", "DD-RSH-CAM relaxation of the host's own cell in our DFT code (16 atoms): 123 s on 8 vCPUs (Intel Xeon).", "DD-RSH-CAM band edges of the host in our DFT code (16 atoms): 55 s on 8 vCPUs (Intel Xeon).", "HSE06 single point of a reference in our DFT code, 2 runs (1 atoms): 12 to 20 s each on 8 vCPUs (AMD EPYC).", "r²SCAN single point, with a search for lower states, in our DFT code, 5 runs (64 atoms): 17 to 207 s each on 8 vCPUs (AMD EPYC, Intel Xeon).", "r²SCAN single point of a reference in our DFT code, 2 runs (1 atoms): 3 to 7 s each on 8 vCPUs (AMD EPYC)."]}